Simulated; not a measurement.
{"formula": "LiAc(CN2)2", "space_group": "P2_1/m", "property": "spin–orbit splittings at the band edges", "method": {"name": "r²SCAN with spin–orbit coupling", "program": "dft", "known_error": "In our tests on 11 semiconductors with no atom heavier than tellurium, r²SCAN's split-off energies were typically 5% under the measured ones (in Carrier and Wei, arXiv:cond-mat/0403409), while its gaps are usually too narrow, and its spin splittings have had only one test against measurement (Sakano et al., arXiv:1205.3005)."}, "notes": ["The bands, and so the gap, were made self-consistent with spin–orbit coupling, with no atom moved.", "The crystal has an inversion, which with time reversal keeps every level twofold, so no band's spins are split.", "Coordinates of k are in the reciprocal axes of the conventional cell.", "The remaining notes are on the crystal's structure and ground state.", "The gap in r²SCAN is typically 20 to 30% too narrow, by our tests."], "values": {"r²SCAN_gap_without_the_coupling_eV": 3.73, "r²SCAN_gap_with_the_coupling_eV": 3.72, "valence_top_at": "zone-boundary point k = (0.5, 0, −0.5)", "conduction_bottom_at": "Γ", "valence_spin_splitting_meV": 0, "valence_spin_splitting_coefficient_α_eV_Å": 0, "conduction_spin_splitting_meV": 0, "conduction_spin_splitting_coefficient_α_eV_Å": 0}, "structure": {"cell": {"a": 5.47, "b": 3.947, "c": 10.33, "beta": 101.76}, "sites": [["Li", "2e", 0.104, 0.25, 0.3569], ["Ac", "2e", 0.5095, 0.25, 0.8032], ["C", "2e", 0.7288, 0.25, 0.4766], ["C", "2e", 0.9307, 0.25, 0.1119], ["N", "2e", 0.1533, 0.25, 0.1631], ["N", "2e", 0.705, 0.25, 0.0664], ["N", "2e", 0.7207, 0.25, 0.3559], ["N", "2e", 0.7467, 0.25, 0.5963]], "relaxed_in": "r²SCAN", "starting_structure": "a guess, made by putting other elements into another crystal's structure, and relaxing or resizing it with learned potentials"}, "ground_state": {"method": "r²SCAN", "program": "dft", "energy_above_hull_meV_per_atom": 0, "magnetic_order": "none"}, "notes_on_the_results": {"notes": ["Without the coupling, neither edge is a threefold level that lies clear of the other bands, so no split-off energy is given."]}, "run_times": {"this_property": ["r²SCAN+SOC single point with band energies (16 atoms, 48 k-points, with a search for the band edges over many further k-points): 4.8 min on 16 vCPUs (Intel Xeon)."]}}